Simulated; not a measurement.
{"formula": "Sr2Pd2In3", "space_group": "C2/m", "property": "electric field gradients and quadrupole couplings", "method": {"name": "r²SCAN", "program": "our DFT code", "known_error": "In our tests on 74 crystals, 83 quadrupole couplings of various elements lay typically 10% from the measured ones, and within 25% four times in five, though small ones can be far off."}, "notes": ["The gradients are for atoms at rest. Vzz is the tensor's principal value of largest size. A coupling is the size of eQVzz/h, for the isotope's tabulated quadrupole moment Q (Stone, IAEA, INDC(NDS)-0833, 2021). A site's number counts its element's sites in the structure's order.", "Spin–orbit coupling is left out, which can move the gradients at and beside In. In our tests it moved some heavy elements' by next to nothing, and Bi's in Bi₂Se₃ by over half.", "The gradient at Pd is what is left of large parts that cancel. In our repeats of gradients over 0.3 × 10²¹ V/m² that passed our other checks, our DFT code's and VASP's sizes differed by over a quarter at 3 of 36 sites of Pd and 12 of 55 of Pt."], "caution": "Some of these results are doubtful; see the notes after them.", "structure": {"cell": {"a": 11.186, "b": 4.485, "c": 7.928, "beta": 117.32}, "sites": [["Sr", "4i", 0.3598, 0, 0.2268], ["Pd", "4i", 0.3714, 0, 0.7975], ["In", "2a", 0, 0, 0], ["In", "4i", 0.1427, 0, 0.4425]], "relaxed_in": "r²SCAN", "starting_structure": "a calculated one from the Alexandria database"}, "values": {"sites": {"Sr": {"Vzz_1e21_V_per_m2": -6.42, "asymmetry": 0.44, "isotope": "87Sr", "quadrupole_coupling_size_MHz": 47.3, "highest_NQR_line_MHz": 7.76}, "Pd": {"Vzz_1e21_V_per_m2": 7.98, "asymmetry": 0.31, "isotope": "105Pd", "quadrupole_coupling_size_MHz": 127, "highest_NQR_line_MHz": 37.5}, "In1": {"Vzz_1e21_V_per_m2": -15.4, "asymmetry": 0.92, "Vzz_axis": "along b", "isotope": "115In", "quadrupole_coupling_size_MHz": 287, "highest_NQR_line_MHz": 44.3}, "In2": {"Vzz_1e21_V_per_m2": 7.9, "asymmetry": 0.69, "Vzz_axis": "at 70° to its shortest bond (to Pd)", "isotope": "115In", "quadrupole_coupling_size_MHz": 147, "highest_NQR_line_MHz": 23.6}}}, "ground_state": {"method": "r²SCAN", "program": "our DFT code", "energy_above_hull_meV_per_atom": 33, "magnetic_order": "none"}, "notes_on_the_results": {"notes": ["By Löwdin's projections, In1's p orbital along the axis of Vzz holds 0.86 electrons, and the two across it 0.72 each on average; In2's p orbital along the axis of Vzz holds 0.68 electrons, and the two across it 0.73 each on average. These counts move charge from anions to cations, so they compare only between sites with like neighbours, and to about 0.03 electron. In our tests an imbalance of under 0.2 electron followed the gradient poorly.", "At Sr and Pd, a coarser mesh of k-points may change the gradient by up to a quarter, or by 0.04 × 10²¹ V/m² where it is small.", "Where the asymmetry is near 1, Vzz's sign and axis say little."]}, "run_times": {"this_property": ["Our DFT code, r²SCAN single point with electric field gradients, 2 runs (7 atoms): 13 s (1,176 k-points) and 25 s (2,304 k-points) on 16 vCPUs (AMD EPYC).", "Our DFT code, r²SCAN single point (7 atoms, 525 k-points): 10 s on 16 vCPUs (AMD EPYC).", "Together these used 13 vCPU-minutes."]}}